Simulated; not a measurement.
{"formula": "ZnGeAs2", "space_group": "I-42d", "property": "relaxed structure and formation energy", "method": {"name": "r²SCAN", "program": "dft", "known_error": "On compounds other than oxides and halides in our tests, it missed measured formation enthalpies by 0.06 eV per atom and volumes by 1.6% on average. Its competing phases and elements may have used one too. Put on one zero, their energies agreed within 0.13 meV per atom in nine of ten, but about one magnetic run in fifty ended in another state."}, "notes": ["A learned potential took the relaxation's first steps, and DFT finished it. No distortion of lower symmetry was looked for, except any that an order of spins or orbitals brings, so the crystal may be unstable against one.", "The hull is built from a list of measured and predicted phases of these elements, in the same method. Most of those were relaxed by a learned potential and then loosely by DFT, which in a few left the potential's cell as it was.", "The formation energy is relative to hcp Zn, diamond Ge and black As (not its usual form)."], "caution": "Some of these results are doubtful; see the notes after them.", "structure": {"cell": {"a": 5.673, "c": 11.199}, "sites": [["Zn", "4a", 0, 0, 0], ["Ge", "4b", 0, 0, 0.5], ["As", "8d", 0.2511, 0.25, 0.125]], "relaxed_in": "r²SCAN", "before_relaxation": {"source": "a measured one from the Crystallography Open Database", "space_group": "I-42d", "cell": {"a": 5.67, "c": 11.15}, "sites": [["Zn", "4a", 0, 0, 0], ["Ge", "4b", 0, 0, 0.5], ["As", "8d", 0.264, 0.25, 0.125]]}}, "values": {"formation_energy_eV_per_atom": -0.229, "energy_above_hull_meV_per_atom": 0, "cohesive_energy_eV_per_atom": 3.0, "band_gap_eV": 0.6, "gap_is_direct": true, "least_direct_gap_eV": 0.6, "density_g_per_cm3": 5.3, "volume_Å3_per_atom": 22.53, "magnetic_order": "none", "dimensions_of_bonding": 3, "is_polar": false, "nearest_neighbours_Å": {"Ge–As": 2.44, "Zn–As": 2.45}, "neighbours": {"Zn": "4 As at 2.45 Å [ZnAs₄ tetrahedron]", "Ge": "4 As at 2.44 Å [GeAs₄ tetrahedron]", "As": "2 Ge at 2.44 Å and 2 Zn at 2.45 Å"}, "shortest_distances_of_other_pairs_Å": {"Zn–Zn": 3.99, "Zn–Ge": 3.99, "Ge–Ge": 3.99}, "lowest_mixture_of_other_formulas": [{"formula": "ZnAs2", "space_group": "P2_1/c", "share_of_atoms": 0.75, "formation_energy_eV_per_atom": -0.223, "structure_is_from": "the Materials Project"}, {"formula": "Ge", "share_of_atoms": 0.25}], "energy_above_that_mixture_meV_per_atom": -61}, "measured": ["Measured at an unlisted temperature: a = 5.670 Å and c = 11.150 Å (Pfister, Acta Crystallographica 11, 221, 1958; COD 2310650). The relaxed volume is 0.6% larger. In the measured cell, the relaxed fractional coordinates put every atom within 0.08 Å of its measured place.", "The measured band gap is about 1.15 eV, at an unstated temperature, by optical absorption and transmission, on an epitaxial film, taken here to be of the form with space group I-42d (Solomon et al., Journal of Applied Physics, 1989).", "A measured gap includes the effects of vibrations and of spin–orbit coupling, which usually narrow it, and an optical one is lower again by the exciton's binding. Where the gap is indirect, a value that isn't said to be direct or indirect may be the lowest direct gap.", "Measured: band gap 1.15 eV (chalcopyrite, at Γ).", "Measured: band gap 1.15 eV.", "Measured: band gap 1.16 eV (chalcopyrite).", "Measured: density 5.26 g/cm³ (298 K, pycnometry).", "Measured: density 5.32 g/cm³ (chalcopyrite).", "Measured: formation enthalpy -73.2 kJ/mol, or -0.19 eV/atom.", "Measured: formation enthalpy -73.2 kJ/mol.", "Measured: volume 22.40 Å³/atom (diffraction)."], "notes_on_the_results": {"notes": ["With a gap as narrow as this crystal's, r²SCAN can put the wrong valley lowest, as it does in Ge.", "Through its 4 As, Zn shares corners with 4 Zn (Zn–As–Zn 109°) and 8 Ge. Through its 4 As, Ge shares corners with 8 Zn and 4 Ge (Ge–As–Ge 109°).", "Only estimates put some other structures of this formula higher, so one may still be lower. They rest partly on a stored DFT result in the DFT code's r²SCAN+rVV10, shifted by a fit to the scale of the DFT code's r²SCAN, and partly on a structure that a learned potential relaxed, and DFT didn't. The nearest are in space groups P-4m2 and R3m, and are estimated to lie about 30 and 65 meV per atom higher.", "The relaxed crystal is itself among the listed phases, one from the Materials Project, and the Materials Project or the COD lists a sample in its space group.", "No moments survive from a start with parallel spins.", "The band gap is direct, at Γ.", "At its size, the gap in r²SCAN is typically 20 to 40% too narrow, by our tests, and can be under half the real one."]}, "run_times": {"relaxation_and_ground_state": ["r²SCAN single point, 3 runs (8 atoms): from 9 s (75 k-points, spin-polarised) to 9 s (200 k-points) on 4 vCPUs (AMD EPYC), summing to 27 s.", "r²SCAN relaxation (8 atoms, 5×5×5 k-mesh, 5 steps): 12 s on 4 vCPUs (AMD EPYC).", "r²SCAN single point with band energies, 2 runs (8 atoms, 147 k-points): 9 s (bands at 13 k-points) and 14 s (bands at 70 k-points) on 4 vCPUs (AMD EPYC).", "Together these used 4.1 vCPU-minutes."]}}